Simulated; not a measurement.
{"formula": "Ba2ZnIn4Ga3", "space_group": "P-4m2", "property": "relaxed structure and formation energy", "method": {"name": "r²SCAN", "program": "dft", "known_error": "On alloys and other crystals with few anions or none in our tests, it missed measured formation enthalpies by 0.05 eV per atom and volumes by 1.5% on average. Its competing phases and elements may have used any of our builds. Put on one zero, their energies agreed within 0.13 meV per atom in nine of ten, but about one magnetic run in fifty ended in another state."}, "notes": ["A learned potential took the relaxation's first steps, and DFT finished it. No distortion of lower symmetry was looked for, except any that an order of spins or orbitals brings, so the crystal may be unstable against one.", "The hull is built from a list of measured and predicted phases of these elements, in the same method. Most of those were relaxed by a learned potential and then loosely by DFT, which in a few left the potential's cell as it was.", "The states at the Fermi level are averaged over about 0.1 eV.", "A label such as In1 counts that element's sites, in the structure's order.", "Our list of phases has no other structure of this formula, so none was compared."], "structure": {"cell": {"a": 4.769, "c": 11.444}, "sites": [["Ba", "2g", 0, 0.5, 0.2436], ["Zn", "1a", 0, 0, 0], ["In", "1c", 0.5, 0.5, 0.5], ["In", "1d", 0, 0, 0.5], ["In", "2g", 0, 0.5, 0.8751], ["Ga", "1b", 0.5, 0.5, 0], ["Ga", "2g", 0, 0.5, 0.6365]], "relaxed_in": "r²SCAN", "before_relaxation": {"source": "a calculated one from the Alexandria database", "space_group": "P-4m2", "cell": {"a": 4.828, "c": 11.546}, "sites": [["Ba", "2g", 0, 0.5, 0.2439], ["Zn", "1a", 0, 0, 0], ["In", "1c", 0.5, 0.5, 0.5], ["In", "1d", 0, 0, 0.5], ["In", "2g", 0, 0.5, 0.8754], ["Ga", "1b", 0.5, 0.5, 0], ["Ga", "2g", 0, 0.5, 0.6368]]}}, "values": {"formation_energy_eV_per_atom": -0.47, "energy_above_hull_meV_per_atom": 25, "cohesive_energy_eV_per_atom": 2.84, "band_gap_eV": 0.0, "states_at_fermi_level_per_eV_per_atom": 0.29, "unenhanced_sommerfeld_coefficient_mJ_per_K2_per_mol_of_atoms": 0.69, "density_g_per_cm3": 6.43, "volume_Å3_per_atom": 26.03, "magnetic_order": "none", "dimensions_of_bonding": 3, "is_polar": false, "nearest_neighbours_Å": {"In–Ga": 2.73, "Zn–In": 2.78, "Ba–In": 3.64}, "neighbours": {"Ba": "8 In (4 at 3.64 and 4 at 3.78 Å), 6 Ga (4 at 3.64 and 2 at 3.67 Å) and 2 Zn at 3.67 Å", "Zn": "4 In at 2.78 Å, 4 Ga at 3.37 Å and 4 Ba at 3.67 Å", "In1 and In2": "4 Ga at 2.85 Å, 4 In at 3.37 Å and 4 Ba at 3.78 Å [distorted cuboctahedron]", "In3": "3 Ga (1 at 2.73 and 2 at 2.78 Å), 2 Zn at 2.78 Å and 4 Ba at 3.64 Å", "Ga1": "4 In at 2.78 Å, 4 Zn at 3.37 Å and 4 Ba at 3.67 Å", "Ga2": "5 In (1 at 2.73 and 4 at 2.85 Å) and 4 Ba at 3.64 Å"}, "lowest_mixture_of_other_formulas": [{"formula": "BaZnIn3", "space_group": "I4mm", "share_of_atoms": 0.5, "formation_energy_eV_per_atom": -0.479, "structure_is_from": "the Materials Project"}, {"formula": "BaGa4", "space_group": "I4/mmm", "share_of_atoms": 0.375, "formation_energy_eV_per_atom": -0.509, "structure_is_from": "the Materials Project"}, {"formula": "BaIn4", "space_group": "I4/mmm", "share_of_atoms": 0.125, "formation_energy_eV_per_atom": -0.513, "structure_is_from": "the Materials Project"}], "energy_above_that_mixture_meV_per_atom": 25}, "notes_on_the_results": {"notes": ["The formation energy is relative to bcc Ba, hcp Zn, tetragonal In and α-Ga.", "No moments survive from a start with parallel spins."]}, "run_times": {"relaxation_and_ground_state": ["The learned potential PET-MAD, first guess at the structure, which DFT may not use (10 atoms): 40 s on 4 vCPUs (AMD EPYC).", "r²SCAN single point, 4 runs (10 atoms): from 14 s (32 k-points, spin-polarised) to 28 s (128 k-points, spin-polarised, light settings) on 4 vCPUs (AMD EPYC), summing to 85 s.", "r²SCAN relaxation, 2 runs (10 atoms): 12 s (144 k-points, 5 steps) and 13 s (384 k-points, 3 steps) on 16 vCPUs (AMD EPYC).", "r²SCAN single point with band energies (10 atoms, 192 k-points, bands at 101 k-points): 15 s on 16 vCPUs (AMD EPYC).", "Together these used 19 vCPU-minutes."]}}